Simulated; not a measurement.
{"material": "amorphous Ca₀.₇Ta₀.₃O₁.₄₅ on GaN", "family": "amorphous insulators on GaN and silicon carbide", "design": {"channel": "GaN", "host": "Ca", "guest": "Ta", "share": 0.3, "nitrogen": 0}, "what": "one periodic stack of amorphous Ca₀.₇Ta₀.₃O₁.₄₅ and GaN(0001), with two interfaces", "formula": "Ca32Ga120Ta14H18N120O76", "method": "Quenched from the melt with the learned potential PET-MAD, and partly relaxed in r²SCAN with the channel's inner planes held. The barriers use this stack's line-up, HSE06 edges for the channel, and dielectric-dependent PBE0 edges for the vibrating glass. The channel is two mirrored halves, whose backs are capped with hydrogen and face each other across a gap.", "check_against_measurements": {"summary": "Barriers for holes were compared with 18 photoemission values from three groups, mostly of simple oxides on GaN. A change of insulator within one group's values was 0.63 eV off, against 1.03 eV for predicting no change, but among the metal oxides alone it was hardly better than predicting no change. Barriers for electrons failed the same check (1.6 eV off, no better than no change), and oxynitrides, the interface's own dipole and the other properties are unchecked.", "properties": {"barrier for holes": {"bar": "missed, with an error in a change of 0.63 eV, where 0.5 was allowed and predicting no change gives 1.03", "least_change_taken_as_resolved": "0.65 eV"}}, "failed": {"barrier for electrons": "an error in a change of 1.63 eV, against a bar of 0.50 and 1.60 for predicting no change"}}, "known_limit": "Against 12 measured cases on GaN and SiC, ten of this method's conduction edges were within about 0.8 eV, as often high as low. MgO's was about 3 eV too low, and that of an oxide of Al and Ti 1.5 eV too high. So a change in the barrier for electrons between insulators was no better than predicting none.", "caveats": ["By our own rule, a cell is partly crystallised if its cations' strongest Bragg peak is over half a perfect crystal's. Glassy ones have 0.15 to 0.4 of it, and some lie between.", "The hybrid's gaps of these glasses can miss those of real films by about 2 eV either way. Silica's is 9.9 eV against a measured 8.9 (Afanas'ev and Stesmans, 2000), and MgO's barriers on GaN are 2.3 eV for holes and 0.1 for electrons, against a measured 1.2 and 2.8 (Supardan and colleagues, 2019)."], "quench_ps": 13.8, "partly_crystallised": false, "strongest_bragg_peak_of_the_cations": 0.343, "barriers_ev": {"electrons": 1.962, "holes": 0.815}, "r2scan_gap_at_one_k_point_ev": 1.92, "largest_force_left_ev_angstrom": 0.073, "structure_from_learned_potential": {"lattice_angstrom": [[9.567, 5.524, 0.0], [-9.567, 5.524, 0.0], [0.0, 0.0, 49.384]], "sites_fractional": [["Ga", 0.9995, 0.5017, 0.569], ["Ga", 0.1695, 0.8382, 0.5622], ["Ga", 0.0082, 0.0078, 0.5669], ["Ga", 0.168, 0.3334, 0.5694], ["Ga", 0.3403, 0.6715, 0.5718], ["Ga", 0.3355, 0.178, 0.5688], ["Ga", 0.5046, 0.4995, 0.5598], ["Ga", 0.6696, 0.8357, 0.5702], ["Ga", 0.5035, 0.0053, 0.5706], ["Ga", 0.6727, 0.3398, 0.5668], ["Ga", 0.8367, 0.6665, 0.5698], ["Ga", 0.8372, 0.1689, 0.5695], ["N", 0.1718, 0.6695, 0.5567], ["N", 0.3358, 0.008, 0.5559], ["N", 0.171, 0.1737, 0.5536], ["N", 0.3364, 0.5032, 0.556], ["N", 0.502, 0.8364, 0.5564], ["N", 0.5044, 0.3336, 0.5528], ["N", 0.6723, 0.6694, 0.5552], ["N", 0.8361, 0.0015, 0.5557], ["N", 0.6709, 0.17, 0.5558], ["N", 0.8393, 0.5059, 0.5541], ["N", 0.0002, 0.8342, 0.5549], ["N", 0.0041, 0.3379, 0.5561], ["Ga", 0.1673, 0.6651, 0.5158], ["Ga", 0.3359, 0.0029, 0.5156], ["Ga", 0.1675, 0.1679, 0.5151], ["Ga", 0.3311, 0.5002, 0.5154], ["Ga", 0.5003, 0.8337, 0.5168], ["Ga", 0.5004, 0.3314, 0.5139], ["Ga", 0.6699, 0.6697, 0.5151], ["Ga", 0.8333, 0.0006, 0.5162], ["Ga", 0.6676, 0.1666, 0.5162], ["Ga", 0.8343, 0.501, 0.5154], ["Ga", 0.9985, 0.8332, 0.515], ["Ga", 1.0, 0.3332, 0.5163], ["N", 0.0, 0.5, 0.5026], ["N", 0.1667, 0.8333, 0.5026], ["N", 0.0, 0.0, 0.5026], ["N", 0.1667, 0.3333, 0.5026], ["N", 0.3333, 0.6667, 0.5026], ["N", 0.3333, 0.1667, 0.5026], ["N", 0.5, 0.5, 0.5026], ["N", 0.6667, 0.8333, 0.5026], ["N", 0.5, 0.0, 0.5026], ["N", 0.6667, 0.3333, 0.5026], ["N", 0.8333, 0.6667, 0.5026], ["N", 0.8333, 0.1667, 0.5026], ["Ga", 0.0, 0.5, 0.463], ["Ga", 0.1667, 0.8333, 0.463], ["Ga", 0.0, 0.0, 0.463], ["Ga", 0.1667, 0.3333, 0.463], ["Ga", 0.3333, 0.6667, 0.463], ["Ga", 0.3333, 0.1667, 0.463], ["Ga", 0.5, 0.5, 0.463], ["Ga", 0.6667, 0.8333, 0.463], ["Ga", 0.5, 0.0, 0.463], ["Ga", 0.6667, 0.3333, 0.463], ["Ga", 0.8333, 0.6667, 0.463], ["Ga", 0.8333, 0.1667, 0.463], ["N", 0.1667, 0.6667, 0.45], ["N", 0.3333, 1.0, 0.45], ["N", 0.1667, 0.1667, 0.45], ["N", 0.3333, 0.5, 0.45], ["N", 0.5, 0.8333, 0.45], ["N", 0.5, 0.3333, 0.45], ["N", 0.6667, 0.6667, 0.45], ["N", 0.8333, 1.0, 0.45], ["N", 0.6667, 0.1667, 0.45], ["N", 0.8333, 0.5, 0.45], ["N", 0.0, 0.8333, 0.45], ["N", 1.0, 0.3333, 0.45], ["Ga", 0.1667, 0.6667, 0.4104], ["Ga", 0.3333, 1.0, 0.4104], ["Ga", 0.1667, 0.1667, 0.4104], ["Ga", 0.3333, 0.5, 0.4104], ["Ga", 0.5, 0.8333, 0.4104], ["Ga", 0.5, 0.3333, 0.4104], ["Ga", 0.6667, 0.6667, 0.4104], ["Ga", 0.8333, 1.0, 0.4104], ["Ga", 0.6667, 0.1667, 0.4104], ["Ga", 0.8333, 0.5, 0.4104], ["Ga", 0.0, 0.8333, 0.4104], ["Ga", 1.0, 0.3333, 0.4104], ["N", 0.0, 0.5, 0.3974], ["N", 0.1667, 0.8333, 0.3974], ["N", 0.0, 0.0, 0.3974], ["N", 0.1667, 0.3333, 0.3974], ["N", 0.3333, 0.6667, 0.3974], ["N", 0.3333, 0.1667, 0.3974], ["N", 0.5, 0.5, 0.3974], ["N", 0.6667, 0.8333, 0.3974], ["N", 0.5, 0.0, 0.3974], ["N", 0.6667, 0.3333, 0.3974], ["N", 0.8333, 0.6667, 0.3974], ["N", 0.8333, 0.1667, 0.3974], ["Ga", 0.0, 0.5, 0.3578], ["Ga", 0.1667, 0.8333, 0.3578], ["Ga", 0.0, 0.0, 0.3578], ["Ga", 0.1667, 0.3333, 0.3578], ["Ga", 0.3333, 0.6667, 0.3578], ["Ga", 0.3333, 0.1667, 0.3578], ["Ga", 0.5, 0.5, 0.3578], ["Ga", 0.6667, 0.8333, 0.3578], ["Ga", 0.5, 0.0, 0.3578], ["Ga", 0.6667, 0.3333, 0.3578], ["Ga", 0.8333, 0.6667, 0.3578], ["Ga", 0.8333, 0.1667, 0.3578], ["N", 0.1667, 0.6667, 0.3448], ["N", 0.3333, 1.0, 0.3448], ["N", 0.1667, 0.1667, 0.3448], ["N", 0.3333, 0.5, 0.3448], ["N", 0.5, 0.8333, 0.3448], ["N", 0.5, 0.3333, 0.3448], ["N", 0.6667, 0.6667, 0.3448], ["N", 0.8333, 1.0, 0.3448], ["N", 0.6667, 0.1667, 0.3448], ["N", 0.8333, 0.5, 0.3448], ["N", 0.0, 0.8333, 0.3448], ["N", 1.0, 0.3333, 0.3448], ["H", 0.3333, 1.0, 0.3242], ["H", 0.1667, 0.1667, 0.3242], ["H", 0.3333, 0.5, 0.3242], ["H", 0.5, 0.8333, 0.3242], ["H", 0.6667, 0.6667, 0.3242], ["H", 0.6667, 0.1667, 0.3242], ["H", 0.8333, 0.5, 0.3242], ["H", 0.0, 0.8333, 0.3242], ["H", 1.0, 0.3333, 0.3242], ["Ga", 0.0179, 0.4969, 0.0025], ["Ga", 0.1721, 0.8291, 0.9971], ["Ga", 0.0002, 0.998, 0.998], ["Ga", 0.1709, 0.3468, 0.003], ["Ga", 0.3186, 0.6521, 0.0048], ["Ga", 0.3322, 0.1651, 0.9973], ["Ga", 0.5061, 0.5053, 0.9978], ["Ga", 0.6622, 0.8272, 0.9977], ["Ga", 0.5003, 0.0005, 0.9966], ["Ga", 0.6682, 0.331, 0.0079], ["Ga", 0.8402, 0.6638, 0.9978], ["Ga", 0.8339, 0.1647, 0.9974], ["N", 0.164, 0.6686, 0.016], ["N", 0.3345, 0.0002, 0.0116], ["N", 0.167, 0.1715, 0.0113], ["N", 0.3436, 0.4998, 0.0155], ["N", 0.4923, 0.8278, 0.0114], ["N", 0.5014, 0.335, 0.0121], ["N", 0.674, 0.6662, 0.0121], ["N", 0.8302, 0.9965, 0.0112], ["N", 0.6673, 0.1624, 0.0131], ["N", 0.8428, 0.4961, 0.0122], ["N", 0.0054, 0.8324, 0.0114], ["N", 0.995, 0.3233, 0.0148], ["Ga", 0.1663, 0.6683, 0.0543], ["Ga", 0.3335, 0.9995, 0.0512], ["Ga", 0.1663, 0.1662, 0.0517], ["Ga", 0.3352, 0.4998, 0.0541], ["Ga", 0.5002, 0.8339, 0.0517], ["Ga", 0.4972, 0.3335, 0.0526], ["Ga", 0.6677, 0.6671, 0.0515], ["Ga", 0.8332, 0.9994, 0.0512], ["Ga", 0.6668, 0.1633, 0.0529], ["Ga", 0.8364, 0.5023, 0.053], ["Ga", 0.0014, 0.8335, 0.0512], ["Ga", 0.9984, 0.3311, 0.0536], ["N", 0.0, 0.5, 0.0656], ["N", 0.1667, 0.8333, 0.0656], ["N", 0.0, 0.0, 0.0656], ["N", 0.1667, 0.3333, 0.0656], ["N", 0.3333, 0.6667, 0.0656], ["N", 0.3333, 0.1667, 0.0656], ["N", 0.5, 0.5, 0.0656], ["N", 0.6667, 0.8333, 0.0656], ["N", 0.5, 0.0, 0.0656], ["N", 0.6667, 0.3333, 0.0656], ["N", 0.8333, 0.6667, 0.0656], ["N", 0.8333, 0.1667, 0.0656], ["Ga", 0.0, 0.5, 0.1052], ["Ga", 0.1667, 0.8333, 0.1052], ["Ga", 0.0, 0.0, 0.1052], ["Ga", 0.1667, 0.3333, 0.1052], ["Ga", 0.3333, 0.6667, 0.1052], ["Ga", 0.3333, 0.1667, 0.1052], ["Ga", 0.5, 0.5, 0.1052], ["Ga", 0.6667, 0.8333, 0.1052], ["Ga", 0.5, 0.0, 0.1052], ["Ga", 0.6667, 0.3333, 0.1052], ["Ga", 0.8333, 0.6667, 0.1052], ["Ga", 0.8333, 0.1667, 0.1052], ["N", 0.1667, 0.6667, 0.1181], ["N", 0.3333, 1.0, 0.1181], ["N", 0.1667, 0.1667, 0.1181], ["N", 0.3333, 0.5, 0.1181], ["N", 0.5, 0.8333, 0.1181], ["N", 0.5, 0.3333, 0.1181], ["N", 0.6667, 0.6667, 0.1181], ["N", 0.8333, 1.0, 0.1181], ["N", 0.6667, 0.1667, 0.1181], ["N", 0.8333, 0.5, 0.1181], ["N", 0.0, 0.8333, 0.1181], ["N", 1.0, 0.3333, 0.1181], ["Ga", 0.1667, 0.6667, 0.1578], ["Ga", 0.3333, 1.0, 0.1578], ["Ga", 0.1667, 0.1667, 0.1578], ["Ga", 0.3333, 0.5, 0.1578], ["Ga", 0.5, 0.8333, 0.1578], ["Ga", 0.5, 0.3333, 0.1578], ["Ga", 0.6667, 0.6667, 0.1578], ["Ga", 0.8333, 1.0, 0.1578], ["Ga", 0.6667, 0.1667, 0.1578], ["Ga", 0.8333, 0.5, 0.1578], ["Ga", 0.0, 0.8333, 0.1578], ["Ga", 1.0, 0.3333, 0.1578], ["N", 0.0, 0.5, 0.1707], ["N", 0.1667, 0.8333, 0.1707], ["N", 0.0, 0.0, 0.1707], ["N", 0.1667, 0.3333, 0.1707], ["N", 0.3333, 0.6667, 0.1707], ["N", 0.3333, 0.1667, 0.1707], ["N", 0.5, 0.5, 0.1707], ["N", 0.6667, 0.8333, 0.1707], ["N", 0.5, 0.0, 0.1707], ["N", 0.6667, 0.3333, 0.1707], ["N", 0.8333, 0.6667, 0.1707], ["N", 0.8333, 0.1667, 0.1707], ["Ga", 0.0, 0.5, 0.2104], ["Ga", 0.1667, 0.8333, 0.2104], ["Ga", 0.0, 0.0, 0.2104], ["Ga", 0.1667, 0.3333, 0.2104], ["Ga", 0.3333, 0.6667, 0.2104], ["Ga", 0.3333, 0.1667, 0.2104], ["Ga", 0.5, 0.5, 0.2104], ["Ga", 0.6667, 0.8333, 0.2104], ["Ga", 0.5, 0.0, 0.2104], ["Ga", 0.6667, 0.3333, 0.2104], ["Ga", 0.8333, 0.6667, 0.2104], ["Ga", 0.8333, 0.1667, 0.2104], ["N", 0.1667, 0.6667, 0.2233], ["N", 0.3333, 1.0, 0.2233], ["N", 0.1667, 0.1667, 0.2233], ["N", 0.3333, 0.5, 0.2233], ["N", 0.5, 0.8333, 0.2233], ["N", 0.5, 0.3333, 0.2233], ["N", 0.6667, 0.6667, 0.2233], ["N", 0.8333, 1.0, 0.2233], ["N", 0.6667, 0.1667, 0.2233], ["N", 0.8333, 0.5, 0.2233], ["N", 0.0, 0.8333, 0.2233], ["N", 1.0, 0.3333, 0.2233], ["H", 0.3333, 1.0, 0.244], ["H", 0.1667, 0.1667, 0.244], ["H", 0.3333, 0.5, 0.244], ["H", 0.5, 0.8333, 0.244], ["H", 0.6667, 0.6667, 0.244], ["H", 0.6667, 0.1667, 0.244], ["H", 0.8333, 0.5, 0.244], ["H", 0.0, 0.8333, 0.244], ["H", 1.0, 0.3333, 0.244], ["O", 0.2451, 0.0504, 0.6391], ["O", 0.3405, 0.6532, 0.6086], ["Ca", 0.0906, 0.6887, 0.6958], ["O", 0.9319, 0.9865, 0.7408], ["O", 0.4949, 0.0142, 0.6066], ["Ta", 0.5292, 0.2139, 0.765], ["Ca", 0.3317, 0.992, 0.9388], ["O", 0.1098, 0.8985, 0.9175], ["O", 0.2219, 0.6419, 0.7938], ["O", 0.2108, 0.5704, 0.6842], ["Ca", 0.0013, 0.6633, 0.9319], ["O", 0.3058, 0.316, 0.6541], ["O", 0.969, 0.7245, 0.7299], ["O", 0.3932, 0.3172, 0.8767], ["Ca", 0.7212, 0.3678, 0.8136], ["Ta", 0.8087, 0.608, 0.8575], ["Ca", 0.8071, 0.8801, 0.8739], ["Ca", 0.3452, 0.2837, 0.7009], ["O", 0.8457, 0.633, 0.8951], ["O", 0.3602, 0.2467, 0.6032], ["O", 0.855, 0.6729, 0.6069], ["O", 0.3792, 0.0656, 0.8901], ["O", 0.4051, 0.5584, 0.7505], ["O", 0.2005, 0.7874, 0.9624], ["O", 0.4861, 0.6208, 0.8043], ["O", 0.702, 0.3849, 0.7669], ["Ca", 0.1583, 0.5989, 0.639], ["O", 0.7044, 0.552, 0.8217], ["Ta", 0.5233, 0.2593, 0.8885], ["O", 0.9998, 0.1114, 0.6479], ["Ta", 0.3945, 0.6651, 0.7783], ["O", 0.684, 0.969, 0.8492], ["Ta", 0.1805, 0.1812, 0.629], ["O", 0.1581, 0.3051, 0.7086], ["Ca", 0.407, 0.495, 0.6246], ["O", 0.8555, 0.1716, 0.6063], ["Ta", 0.8628, 0.2, 0.6438], ["O", 0.8486, 0.2038, 0.9612], ["O", 0.0035, 0.4718, 0.7205], ["Ta", 0.426, 0.9127, 0.7382], ["O", 0.1194, 0.2057, 0.9238], ["Ca", 0.067, 0.3657, 0.9394], ["O", 0.2887, 0.4914, 0.9172], ["Ta", 0.022, 0.0078, 0.9231], ["Ca", 0.5238, 0.8581, 0.6309], ["Ca", 0.4341, 0.6109, 0.8839], ["O", 0.6628, 0.5143, 0.6479], ["O", 0.3804, 0.0032, 0.7674], ["O", 0.9797, 0.5105, 0.606], ["O", 0.7711, 0.3122, 0.6439], ["Ca", 0.676, 0.986, 0.9349], ["O", 0.0385, 0.0383, 0.882], ["O", 0.6417, 0.6467, 0.8642], ["Ta", 0.8201, 0.1057, 0.8271], ["Ca", 0.5939, 0.5173, 0.7515], ["O", 0.9537, 0.5991, 0.6568], ["O", 0.4893, 0.2305, 0.8014], ["O", 0.675, 0.3831, 0.6022], ["Ca", 0.148, 0.9167, 0.8716], ["O", 0.8168, 0.8063, 0.6741], ["O", 0.5688, 0.5464, 0.7056], ["O", 0.2499, 0.8201, 0.6609], ["O", 0.4959, 0.8138, 0.907], ["Ca", 0.725, 0.2969, 0.9404], ["Ta", 0.0605, 0.3849, 0.6947], ["Ca", 0.359, 0.3405, 0.9346], ["Ca", 0.2624, 0.8897, 0.8037], ["O", 0.4439, 0.2814, 0.7423], ["O", 0.9367, 0.4371, 0.9201], ["O", 0.5668, 0.3536, 0.9212], ["O", 0.0613, 0.8356, 0.7816], ["O", 0.0363, 0.3727, 0.6543], ["O", 0.6086, 0.1137, 0.742], ["Ta", 0.2907, 0.9976, 0.6729], ["Ca", 0.0569, 0.6051, 0.7579], ["O", 0.6552, 0.1792, 0.899], ["O", 0.1726, 0.499, 0.9774], ["O", 0.9507, 0.2444, 0.8503], ["O", 0.287, 0.7188, 0.7426], ["O", 0.8248, 0.9058, 0.9179], ["Ta", 0.6533, 0.6356, 0.6731], ["Ca", 0.4864, 0.9468, 0.8741], ["O", 0.0554, 0.0238, 0.6023], ["O", 0.6598, 0.3635, 0.8611], ["O", 0.1758, 0.0466, 0.6923], ["O", 0.9288, 0.5303, 0.8465], ["Ca", 0.8711, 0.8779, 0.6281], ["O", 0.3295, 0.164, 0.9611], ["Ca", 0.7266, 0.7569, 0.8126], ["O", 0.7597, 0.7279, 0.768], ["Ca", 0.7528, 0.0244, 0.7618], ["O", 0.1803, 0.329, 0.6065], ["O", 0.5514, 0.8862, 0.7153], ["O", 0.8349, 0.6249, 0.9619], ["Ca", 0.4722, 0.4522, 0.836], ["O", 0.5326, 0.0362, 0.9605], ["O", 0.284, 0.4872, 0.852], ["Ca", 0.168, 0.5936, 0.8392], ["Ca", 0.4067, 0.6467, 0.7078], ["Ta", 0.832, 0.5071, 0.6283], ["O", 0.9202, 0.7943, 0.8465], ["O", 0.2756, 0.8321, 0.8471], ["Ca", 0.3929, 0.6725, 0.945], ["O", 0.7023, 0.034, 0.6547], ["O", 0.485, 0.5215, 0.9618], ["O", 0.8619, 0.0012, 0.8034], ["O", 0.8824, 0.204, 0.6903], ["Ca", 0.6489, 0.1111, 0.6944], ["Ca", 0.518, 0.2037, 0.6281], ["Ca", 0.8568, 0.3548, 0.879], ["O", 0.514, 0.6655, 0.6596], ["Ca", 0.6986, 0.6716, 0.9379], ["O", 0.6721, 0.8182, 0.6063], ["Ca", 0.9716, 0.046, 0.695], ["Ca", 0.166, 0.2839, 0.877], ["O", 0.9995, 0.9851, 0.9614], ["Ta", 0.9403, 0.8324, 0.755], ["O", 0.75, 0.1791, 0.8023], ["O", 0.6294, 0.8083, 0.9616], ["O", 0.4768, 0.145, 0.6737], ["O", 0.525, 0.8545, 0.7722], ["O", 0.3267, 0.9368, 0.7105]]}, "structure_after_r2scan": {"lattice_angstrom": [[9.567, 5.524, 0.0], [-9.567, 5.524, 0.0], [0.0, 0.0, 49.384]], "sites_fractional": [["Ga", 0.9976, 0.5, 0.5692], ["Ga", 0.1686, 0.8373, 0.5626], ["Ga", 0.007, 0.006, 0.5668], ["Ga", 0.1668, 0.3321, 0.5693], ["Ga", 0.3385, 0.6693, 0.5717], ["Ga", 0.3343, 0.1767, 0.5686], ["Ga", 0.5039, 0.4982, 0.56], ["Ga", 0.6683, 0.834, 0.5701], ["Ga", 0.5022, 0.004, 0.5705], ["Ga", 0.6712, 0.3381, 0.5669], ["Ga", 0.8355, 0.6647, 0.5698], ["Ga", 0.8357, 0.1671, 0.5695], ["N", 0.17, 0.6681, 0.5568], ["N", 0.3347, 0.0067, 0.5558], ["N", 0.1697, 0.1724, 0.5536], ["N", 0.3354, 0.5016, 0.5559], ["N", 0.5008, 0.8351, 0.5564], ["N", 0.5034, 0.3323, 0.5528], ["N", 0.6714, 0.668, 0.5552], ["N", 0.8353, 0.0005, 0.5556], ["N", 0.67, 0.1688, 0.5558], ["N", 0.8379, 0.5043, 0.5541], ["N", 0.9991, 0.8326, 0.5549], ["N", 0.0027, 0.3365, 0.5561], ["Ga", 0.167, 0.6651, 0.516], ["Ga", 0.3356, 0.0027, 0.5157], ["Ga", 0.1673, 0.1678, 0.5152], ["Ga", 0.3311, 0.5, 0.5155], ["Ga", 0.5002, 0.8337, 0.5169], ["Ga", 0.5004, 0.3313, 0.5141], ["Ga", 0.6698, 0.6695, 0.5152], ["Ga", 0.8332, 0.0005, 0.5162], ["Ga", 0.6674, 0.1665, 0.5163], ["Ga", 0.8341, 0.5008, 0.5155], ["Ga", 0.9984, 0.833, 0.5152], ["Ga", 0.9998, 0.3331, 0.5164], ["N", 0.0, 0.5, 0.5026], ["N", 0.1667, 0.8333, 0.5026], ["N", 0.0, 0.0, 0.5026], ["N", 0.1667, 0.3333, 0.5026], ["N", 0.3333, 0.6667, 0.5026], ["N", 0.3333, 0.1667, 0.5026], ["N", 0.5, 0.5, 0.5026], ["N", 0.6667, 0.8333, 0.5026], ["N", 0.5, 0.0, 0.5026], ["N", 0.6667, 0.3333, 0.5026], ["N", 0.8333, 0.6667, 0.5026], ["N", 0.8333, 0.1667, 0.5026], ["Ga", 0.0, 0.5, 0.463], ["Ga", 0.1667, 0.8333, 0.463], ["Ga", 0.0, 0.0, 0.463], ["Ga", 0.1667, 0.3333, 0.463], ["Ga", 0.3333, 0.6667, 0.463], ["Ga", 0.3333, 0.1667, 0.463], ["Ga", 0.5, 0.5, 0.463], ["Ga", 0.6667, 0.8333, 0.463], ["Ga", 0.5, 0.0, 0.463], ["Ga", 0.6667, 0.3333, 0.463], ["Ga", 0.8333, 0.6667, 0.463], ["Ga", 0.8333, 0.1667, 0.463], ["N", 0.1667, 0.6667, 0.45], ["N", 0.3333, 1.0, 0.45], ["N", 0.1667, 0.1667, 0.45], ["N", 0.3333, 0.5, 0.45], ["N", 0.5, 0.8333, 0.45], ["N", 0.5, 0.3333, 0.45], ["N", 0.6667, 0.6667, 0.45], ["N", 0.8333, 1.0, 0.45], ["N", 0.6667, 0.1667, 0.45], ["N", 0.8333, 0.5, 0.45], ["N", 0.0, 0.8333, 0.45], ["N", 1.0, 0.3333, 0.45], ["Ga", 0.1667, 0.6667, 0.4104], ["Ga", 0.3333, 1.0, 0.4104], ["Ga", 0.1667, 0.1667, 0.4104], ["Ga", 0.3333, 0.5, 0.4104], ["Ga", 0.5, 0.8333, 0.4104], ["Ga", 0.5, 0.3333, 0.4104], ["Ga", 0.6667, 0.6667, 0.4104], ["Ga", 0.8333, 1.0, 0.4104], ["Ga", 0.6667, 0.1667, 0.4104], ["Ga", 0.8333, 0.5, 0.4104], ["Ga", 0.0, 0.8333, 0.4104], ["Ga", 1.0, 0.3333, 0.4104], ["N", 0.0, 0.5, 0.3974], ["N", 0.1667, 0.8333, 0.3974], ["N", 0.0, 0.0, 0.3974], ["N", 0.1667, 0.3333, 0.3974], ["N", 0.3333, 0.6667, 0.3974], ["N", 0.3333, 0.1667, 0.3974], ["N", 0.5, 0.5, 0.3974], ["N", 0.6667, 0.8333, 0.3974], ["N", 0.5, 0.0, 0.3974], ["N", 0.6667, 0.3333, 0.3974], ["N", 0.8333, 0.6667, 0.3974], ["N", 0.8333, 0.1667, 0.3974], ["Ga", 0.0, 0.5, 0.3578], ["Ga", 0.1667, 0.8333, 0.3578], ["Ga", 0.0, 0.0, 0.3578], ["Ga", 0.1667, 0.3333, 0.3578], ["Ga", 0.3333, 0.6667, 0.3578], ["Ga", 0.3333, 0.1667, 0.3578], ["Ga", 0.5, 0.5, 0.3578], ["Ga", 0.6667, 0.8333, 0.3578], ["Ga", 0.5, 0.0, 0.3578], ["Ga", 0.6667, 0.3333, 0.3578], ["Ga", 0.8333, 0.6667, 0.3578], ["Ga", 0.8333, 0.1667, 0.3578], ["N", 0.1667, 0.6667, 0.3448], ["N", 0.3333, 1.0, 0.3448], ["N", 0.1667, 0.1667, 0.3448], ["N", 0.3333, 0.5, 0.3448], ["N", 0.5, 0.8333, 0.3448], ["N", 0.5, 0.3333, 0.3448], ["N", 0.6667, 0.6667, 0.3448], ["N", 0.8333, 1.0, 0.3448], ["N", 0.6667, 0.1667, 0.3448], ["N", 0.8333, 0.5, 0.3448], ["N", 0.0, 0.8333, 0.3448], ["N", 1.0, 0.3333, 0.3448], ["H", 0.3333, 1.0, 0.3242], ["H", 0.1667, 0.1667, 0.3242], ["H", 0.3333, 0.5, 0.3242], ["H", 0.5, 0.8333, 0.3242], ["H", 0.6667, 0.6667, 0.3242], ["H", 0.6667, 0.1667, 0.3242], ["H", 0.8333, 0.5, 0.3242], ["H", 0.0, 0.8333, 0.3242], ["H", 1.0, 0.3333, 0.3242], ["Ga", 0.0158, 0.4942, 0.0016], ["Ga", 0.1664, 0.8252, 0.9972], ["Ga", 0.9961, 0.9979, 0.9983], ["Ga", 0.1638, 0.3469, 0.0022], ["Ga", 0.3259, 0.6617, 0.0081], ["Ga", 0.3257, 0.1625, 0.997], ["Ga", 0.4992, 0.5025, 0.9978], ["Ga", 0.6574, 0.826, 0.9977], ["Ga", 0.4958, 0.0035, 0.9972], ["Ga", 0.6671, 0.3332, 0.0077], ["Ga", 0.8338, 0.6632, 0.9977], ["Ga", 0.8279, 0.1629, 0.9977], ["N", 0.1623, 0.6659, 0.0159], ["N", 0.3281, 0.9979, 0.0118], ["N", 0.1629, 0.1722, 0.0113], ["N", 0.3372, 0.5001, 0.0154], ["N", 0.4944, 0.8349, 0.0127], ["N", 0.4974, 0.3328, 0.0118], ["N", 0.6676, 0.6645, 0.0122], ["N", 0.8257, 0.9947, 0.0114], ["N", 0.6631, 0.1634, 0.0133], ["N", 0.842, 0.4982, 0.012], ["N", 0.001, 0.8311, 0.0113], ["N", 0.9887, 0.3206, 0.0153], ["Ga", 0.1649, 0.6678, 0.0544], ["Ga", 0.3325, 0.9992, 0.0512], ["Ga", 0.1656, 0.1667, 0.0514], ["Ga", 0.3343, 0.4985, 0.0541], ["Ga", 0.5019, 0.8361, 0.0525], ["Ga", 0.4966, 0.333, 0.0523], ["Ga", 0.667, 0.667, 0.0514], ["Ga", 0.8326, 0.9994, 0.0511], ["Ga", 0.6667, 0.1639, 0.0528], ["Ga", 0.8367, 0.5025, 0.0527], ["Ga", 0.0007, 0.8333, 0.0511], ["Ga", 0.9978, 0.3309, 0.0536], ["N", 0.0, 0.5, 0.0656], ["N", 0.1667, 0.8333, 0.0656], ["N", 0.0, 0.0, 0.0656], ["N", 0.1667, 0.3333, 0.0656], ["N", 0.3333, 0.6667, 0.0656], ["N", 0.3333, 0.1667, 0.0656], ["N", 0.5, 0.5, 0.0656], ["N", 0.6667, 0.8333, 0.0656], ["N", 0.5, 0.0, 0.0656], ["N", 0.6667, 0.3333, 0.0656], ["N", 0.8333, 0.6667, 0.0656], ["N", 0.8333, 0.1667, 0.0656], ["Ga", 0.0, 0.5, 0.1052], ["Ga", 0.1667, 0.8333, 0.1052], ["Ga", 0.0, 0.0, 0.1052], ["Ga", 0.1667, 0.3333, 0.1052], ["Ga", 0.3333, 0.6667, 0.1052], ["Ga", 0.3333, 0.1667, 0.1052], ["Ga", 0.5, 0.5, 0.1052], ["Ga", 0.6667, 0.8333, 0.1052], ["Ga", 0.5, 0.0, 0.1052], ["Ga", 0.6667, 0.3333, 0.1052], ["Ga", 0.8333, 0.6667, 0.1052], ["Ga", 0.8333, 0.1667, 0.1052], ["N", 0.1667, 0.6667, 0.1181], ["N", 0.3333, 1.0, 0.1181], ["N", 0.1667, 0.1667, 0.1181], ["N", 0.3333, 0.5, 0.1181], ["N", 0.5, 0.8333, 0.1181], ["N", 0.5, 0.3333, 0.1181], ["N", 0.6667, 0.6667, 0.1181], ["N", 0.8333, 1.0, 0.1181], ["N", 0.6667, 0.1667, 0.1181], ["N", 0.8333, 0.5, 0.1181], ["N", 0.0, 0.8333, 0.1181], ["N", 1.0, 0.3333, 0.1181], ["Ga", 0.1667, 0.6667, 0.1578], ["Ga", 0.3333, 1.0, 0.1578], ["Ga", 0.1667, 0.1667, 0.1578], ["Ga", 0.3333, 0.5, 0.1578], ["Ga", 0.5, 0.8333, 0.1578], ["Ga", 0.5, 0.3333, 0.1578], ["Ga", 0.6667, 0.6667, 0.1578], ["Ga", 0.8333, 1.0, 0.1578], ["Ga", 0.6667, 0.1667, 0.1578], ["Ga", 0.8333, 0.5, 0.1578], ["Ga", 0.0, 0.8333, 0.1578], ["Ga", 1.0, 0.3333, 0.1578], ["N", 0.0, 0.5, 0.1707], ["N", 0.1667, 0.8333, 0.1707], ["N", 0.0, 0.0, 0.1707], ["N", 0.1667, 0.3333, 0.1707], ["N", 0.3333, 0.6667, 0.1707], ["N", 0.3333, 0.1667, 0.1707], ["N", 0.5, 0.5, 0.1707], ["N", 0.6667, 0.8333, 0.1707], ["N", 0.5, 0.0, 0.1707], ["N", 0.6667, 0.3333, 0.1707], ["N", 0.8333, 0.6667, 0.1707], ["N", 0.8333, 0.1667, 0.1707], ["Ga", 0.0, 0.5, 0.2104], ["Ga", 0.1667, 0.8333, 0.2104], ["Ga", 0.0, 0.0, 0.2104], ["Ga", 0.1667, 0.3333, 0.2104], ["Ga", 0.3333, 0.6667, 0.2104], ["Ga", 0.3333, 0.1667, 0.2104], ["Ga", 0.5, 0.5, 0.2104], ["Ga", 0.6667, 0.8333, 0.2104], ["Ga", 0.5, 0.0, 0.2104], ["Ga", 0.6667, 0.3333, 0.2104], ["Ga", 0.8333, 0.6667, 0.2104], ["Ga", 0.8333, 0.1667, 0.2104], ["N", 0.1667, 0.6667, 0.2233], ["N", 0.3333, 1.0, 0.2233], ["N", 0.1667, 0.1667, 0.2233], ["N", 0.3333, 0.5, 0.2233], ["N", 0.5, 0.8333, 0.2233], ["N", 0.5, 0.3333, 0.2233], ["N", 0.6667, 0.6667, 0.2233], ["N", 0.8333, 1.0, 0.2233], ["N", 0.6667, 0.1667, 0.2233], ["N", 0.8333, 0.5, 0.2233], ["N", 0.0, 0.8333, 0.2233], ["N", 1.0, 0.3333, 0.2233], ["H", 0.3333, 1.0, 0.244], ["H", 0.1667, 0.1667, 0.244], ["H", 0.3333, 0.5, 0.244], ["H", 0.5, 0.8333, 0.244], ["H", 0.6667, 0.6667, 0.244], ["H", 0.6667, 0.1667, 0.244], ["H", 0.8333, 0.5, 0.244], ["H", 0.0, 0.8333, 0.244], ["H", 1.0, 0.3333, 0.244], ["O", 0.2433, 0.0489, 0.6389], ["O", 0.3365, 0.6487, 0.6084], ["Ca", 0.088, 0.6813, 0.6974], ["O", 0.916, 0.9699, 0.7381], ["O", 0.4902, 0.0102, 0.6065], ["Ta", 0.5137, 0.1974, 0.7639], ["Ca", 0.3114, 0.9788, 0.9381], ["O", 0.0839, 0.8871, 0.9182], ["O", 0.1848, 0.5821, 0.7919], ["O", 0.2033, 0.5611, 0.6843], ["Ca", 0.9759, 0.6507, 0.9317], ["O", 0.2989, 0.311, 0.654], ["O", 0.9858, 0.7201, 0.7363], ["O", 0.3565, 0.3007, 0.8766], ["Ca", 0.6786, 0.3584, 0.8156], ["Ta", 0.7694, 0.5944, 0.8601], ["Ca", 0.7722, 0.8659, 0.8757], ["Ca", 0.3369, 0.2711, 0.6998], ["O", 0.8207, 0.6316, 0.8972], ["O", 0.3565, 0.2443, 0.603], ["O", 0.8508, 0.6689, 0.607], ["O", 0.3451, 0.0528, 0.8899], ["O", 0.4018, 0.5449, 0.7515], ["O", 0.186, 0.7757, 0.9625], ["O", 0.4651, 0.6215, 0.8067], ["O", 0.6813, 0.3702, 0.7691], ["Ca", 0.1519, 0.592, 0.6389], ["O", 0.6616, 0.5418, 0.8245], ["Ta", 0.4886, 0.2465, 0.8887], ["O", 0.9945, 0.105, 0.6475], ["Ta", 0.3687, 0.6423, 0.7785], ["O", 0.6468, 0.9384, 0.85], ["Ta", 0.175, 0.1764, 0.6285], ["O", 0.1503, 0.294, 0.7077], ["Ca", 0.4023, 0.4905, 0.6248], ["O", 0.8485, 0.1655, 0.6063], ["Ta", 0.8521, 0.1923, 0.6438], ["O", 0.8275, 0.1933, 0.9614], ["O", 0.9875, 0.4552, 0.7189], ["Ta", 0.4072, 0.8911, 0.739], ["O", 0.0928, 0.1951, 0.9231], ["Ca", 0.0368, 0.3524, 0.9387], ["O", 0.2611, 0.4841, 0.9194], ["Ta", 0.9959, 0.9964, 0.9234], ["Ca", 0.5179, 0.8522, 0.6303], ["Ca", 0.3939, 0.6104, 0.8864], ["O", 0.6556, 0.5073, 0.6477], ["O", 0.3527, 0.9875, 0.7644], ["O", 0.9749, 0.5068, 0.6061], ["O", 0.7635, 0.3057, 0.6437], ["Ca", 0.6468, 0.9716, 0.9358], ["O", 0.0069, 0.0218, 0.8825], ["O", 0.6023, 0.6264, 0.8707], ["Ta", 0.7737, 0.0836, 0.8278], ["Ca", 0.5892, 0.5082, 0.751], ["O", 0.9436, 0.5885, 0.6575], ["O", 0.4472, 0.1986, 0.7994], ["O", 0.6694, 0.3779, 0.6022], ["Ca", 0.1111, 0.8976, 0.8718], ["O", 0.8122, 0.8006, 0.6738], ["O", 0.5666, 0.5422, 0.7055], ["O", 0.2354, 0.8083, 0.6591], ["O", 0.4518, 0.8118, 0.9093], ["Ca", 0.6924, 0.2777, 0.9399], ["Ta", 0.0523, 0.3738, 0.6935], ["Ca", 0.3303, 0.3298, 0.9353], ["Ca", 0.2664, 0.9658, 0.8059], ["O", 0.4399, 0.2705, 0.7399], ["O", 0.9024, 0.4211, 0.9195], ["O", 0.5338, 0.3371, 0.9216], ["O", 0.0522, 0.8904, 0.7864], ["O", 0.0277, 0.3642, 0.6537], ["O", 0.5928, 0.0962, 0.743], ["Ta", 0.2833, 0.9853, 0.6722], ["Ca", 0.0373, 0.5649, 0.7578], ["O", 0.6201, 0.1644, 0.8979], ["O", 0.1499, 0.4807, 0.976], ["O", 0.91, 0.2153, 0.8514], ["O", 0.2697, 0.696, 0.7419], ["O", 0.7978, 0.8963, 0.9195], ["Ta", 0.6488, 0.6303, 0.6728], ["Ca", 0.4569, 0.9409, 0.8736], ["O", 0.0519, 0.0183, 0.6022], ["O", 0.6299, 0.3588, 0.8627], ["O", 0.1682, 0.0305, 0.6924], ["O", 0.8958, 0.5256, 0.8482], ["Ca", 0.8672, 0.8721, 0.6279], ["O", 0.3085, 0.1518, 0.961], ["Ca", 0.7118, 0.7527, 0.8119], ["O", 0.7548, 0.7223, 0.7681], ["Ca", 0.7188, 0.9709, 0.7568], ["O", 0.1759, 0.3257, 0.6064], ["O", 0.5483, 0.8709, 0.7186], ["O", 0.8146, 0.62, 0.9619], ["Ca", 0.4368, 0.4607, 0.8397], ["O", 0.5169, 0.0387, 0.9609], ["O", 0.2445, 0.4851, 0.8544], ["Ca", 0.1398, 0.5974, 0.8371], ["Ca", 0.3991, 0.6316, 0.7083], ["Ta", 0.8261, 0.5022, 0.6284], ["O", 0.8743, 0.7797, 0.8473], ["O", 0.2486, 0.8383, 0.8444], ["Ca", 0.3556, 0.6616, 0.9474], ["O", 0.6914, 0.0257, 0.6547], ["O", 0.466, 0.5079, 0.9622], ["O", 0.8142, 0.9934, 0.8003], ["O", 0.8732, 0.1927, 0.6893], ["Ca", 0.6358, 0.0923, 0.6949], ["Ca", 0.5115, 0.1991, 0.6284], ["Ca", 0.8251, 0.3394, 0.8782], ["O", 0.5086, 0.6598, 0.6599], ["Ca", 0.6699, 0.6532, 0.9368], ["O", 0.6683, 0.8141, 0.6062], ["Ca", 0.9657, 0.0366, 0.6939], ["Ca", 0.1303, 0.2685, 0.8767], ["O", 0.9827, 0.9818, 0.962], ["Ta", 0.9395, 0.8346, 0.7566], ["O", 0.6834, 0.161, 0.8109], ["O", 0.6022, 0.7952, 0.9626], ["O", 0.4696, 0.1332, 0.6738], ["O", 0.492, 0.8366, 0.7731], ["O", 0.3215, 0.9131, 0.7082]]}, "definitions": "The barrier for holes is the channel's valence edge less the insulator's, and that for electrons is the insulator's conduction edge less the channel's. By our own rule, the glass's valence edge passes over one filled level for every 20 anions, which in oxides usually puts it 0.2 to 0.7 eV under the highest, and with nitrogen can put it further. Its conduction edge passes over up to as many empty levels that are spread over fewer than ten atoms.", "run_times": ["r²SCAN and HSE06 on the channel's crystal (4 atoms): 11 s on 16 vCPUs (Intel Xeon).", "melt, quench and vibrations of the glass with PET-MAD, 6 runs (98 atoms): 1,698 to 3,308 s each on 4 vCPUs (AMD EPYC).", "r²SCAN relaxation of the glass in the DFT code, 6 runs (98 atoms): 259 to 681 s each on 16 vCPUs (Intel Xeon).", "levels of the glass in the DFT code, once with HSE06 and twice with dielectric-dependent PBE0, 6 runs (98 atoms): 343 to 1,263 s each on 16 vCPUs (Intel Xeon).", "melt and quench of the insulator on the channel with PET-MAD, 10 runs (290 atoms): 857 to 1,846 s each on 16 vCPUs (AMD EPYC, Intel Xeon).", "r²SCAN relaxation of the stack in the DFT code, 10 runs (380 atoms): 488 to 1,270 s each on 16 vCPUs (Intel Xeon)."]}